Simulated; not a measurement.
{"formula": "Sr3YbMn2O8", "space_group": "Amm2", "property": "orbital make-up of the electronic states", "method": {"name": "r²SCAN+U (U = 1.7 eV on Mn), with Löwdin's projections of the states", "program": "our DFT code", "known_error": "In our tests on eleven compounds of Cr to Ni, VASP's U, which acts on other orbitals than our DFT code's, gave the d states 1 to 9 points more of the valence edge, in one made the lowest empty state another band's, and moved the d states' centre up by up to 0.4 eV and the anion's p down by up to 0.6 in the five where those were compared, while another choice of orbitals often changes a share by 10 to 60% of itself."}, "notes": ["Our DFT code projects the states on free atoms' orbitals, made orthogonal by Löwdin's method, and our own script averages over energy, so counts and shares are approximate.", "A shell's centre is the mean energy of the middle 80% of its filled states, over all its element's atoms, and its marks are the means around their 10% and 90% points. Its count includes its share of the bonds, so a formally empty shell has one too.", "What a shell has below the lowest energy that is counted, as in the 2s bands of N, O and F, is left out, so its count can be short.", "Energies are from the Fermi level, and states are counted down to −12 eV. A shell may have gaps between its marks, so its centre is a mean and needn't be a level. Weight in a distant band can pull a mark far out, and the centre too.", "The U lowers the filled states of the shell that it acts on and raises the empty ones, so these figures depend on its size.", "Densities of states are of both spins, and are converged to about 5%, except beside narrow peaks and in dips. Those at the Fermi level are averaged over about 0.1 eV, so beside a steep edge they take in its tail.", "The rest of the states lies in shells that aren't named, such as most elements' outer s, or in no orbital, as between the atoms. Most metals' empty p shells aren't projected on, so their neighbours' counts and shares take in part of that weight.", "The empty d shell of Sr is projected on for the shares, and not for the counts.", "The d shells of Sr and Yb are wide enough to take in part of the neighbours' states, so their weight in the filled states and at the Fermi level can be too high.", "These states are calculated without spin–orbit coupling, which would split Yb 4f.", "The remaining notes are on the crystal's structure and ground state.", "r²SCAN binds trivalent Yb too weakly, by about 0.6 eV for each Yb atom beyond its usual error, and divalent YbCl₂ by 0.4, in our tests against measurement. It also puts Yb's filled 4f levels too high, which narrows the gap of a compound of divalent Yb or closes it.", "r²SCAN+U can choose the wrong magnetic order, or give one to a crystal that really has none."], "caution": "The crystal's structure or ground state is in some doubt; see the notes after the results.", "structure": {"cell": {"a": 5.41, "b": 5.403, "c": 12.16}, "sites": [["Sr", "2a", 0, 0, 0], ["Sr", "2a", 0, 0, 0.289], ["Sr", "2b", 0.5, 0, 0.4973], ["Yb", "2b", 0.5, 0, 0.7779], ["Mn", "2a", 0, 0, 0.6442], ["Mn", "2b", 0.5, 0, 0.1428], ["O", "2a", 0, 0, 0.4877], ["O", "2a", 0, 0, 0.8032], ["O", "2b", 0.5, 0, 0.3004], ["O", "2b", 0.5, 0, 0.9719], ["O", "8f", 0.258, 0.244, 0.6487]], "relaxed_in": "r²SCAN+U (U = 1.7 eV on Mn)", "starting_structure": "a guess, made by putting other elements into another crystal's structure, and relaxing or resizing it with learned potentials"}, "values": {"filled_shells": {"Yb 5d": {"electrons_per_atom": 1.0, "centre_eV": -3.47, "lower_mark_eV": -5.8, "upper_mark_eV": -1.9}, "Yb 4f": {"electrons_per_atom": 13.3, "centre_eV": -1.48, "lower_mark_eV": -2.3, "upper_mark_eV": -0.8}, "Mn 3d": {"electrons_per_atom": 4.8, "centre_eV": -4.64, "lower_mark_eV": -6.5, "upper_mark_eV": -1.7}, "O 2p": {"electrons_per_atom": 5.1, "centre_eV": -3.28, "lower_mark_eV": -5.8, "upper_mark_eV": -1.7}}, "states_at_the_fermi_level_per_eV_per_atom": 0.36, "mean_states_per_eV_per_atom_in_ranges_from_the_fermi_level": {"−1.5 to 0 eV": 0.37, "−0.3 to 0 eV": null, "0 to 0.3 eV": 0.2, "0 to 1.5 eV": 0.095}, "shares_at_the_fermi_level_percent": {"Yb 4f": 83, "Mn 3d": 8, "O 2p": 7, "the rest": 2}, "states_at_the_fermi_level_per_eV_per_atom_of_its_element": {"Sr 4d": 0.004, "Yb 5d": 0.01, "Yb 4f": 4.2, "Mn 3d": 0.2, "O 2p": 0.043}}, "ground_state": {"method": "r²SCAN+U", "program": "our DFT code", "energy_above_hull_meV_per_atom": 33, "magnetic_order": "ferrimagnetic", "kind_of_order_is_decided_in_this_method": false}, "notes_on_the_results": {"notes": ["No value is given for the mean density of states from −0.3 to 0 eV, since the k-mesh may be too coarse for it.", "Within 1.5 eV of the Fermi level the density of states, per eV and atom and averaged over about 0.1 eV, is highest (2.01) at the lower end of that range.", "The remaining notes are on the crystal's structure and ground state.", "The magnetic order is undecided, since the states that were compared may fill their orbitals differently.", "The electrons with a U may settle in several states, and this is the lowest that a search found in this cell.", "The crystal comes out as a metal with its U, which suits insulators: a U favours moments, and an order of charges or orbitals that would open a gap can be missed."]}, "run_times": {"this_property": ["Our DFT code, r²SCAN+U single point with density of states, 2 runs (14 atoms, 7×7×7 k-mesh, 2,028-point k-mesh for the density of states, spin-polarised): 11 to 13 min each on 16 vCPUs (Intel Xeon).", "Of these, the runs added for the analysis of the shells (methods run: r²SCAN+U) used 2.9 vCPU-hours.", "Of these, the runs added for the analysis of the Fermi level (methods run: r²SCAN+U) used 3.4 vCPU-hours.", "A calculation may also rest on runs that weren't added for it."]}}